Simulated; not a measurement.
{"material": "amorphous Si₅₆Ge₂₅Zn₁₂Ti₇ oxide", "nominal_atomic_percent": {"Ge": 8.68, "O": 65.28, "Si": 19.44, "Ti": 2.43, "Zn": 4.17}, "how_its_cells_were_made": "The learned potential PET-MAD-S 1.6 cooled 6 melts of about 99 atoms (starting temperature 3900 to 4300 K) at 86 to 95 K/ps, with its pressure corrected to DFT's, to 45% of their starting temperature, and then to 300 K in a few ps. VASP, in r²SCAN+rVV10 without spin, then relaxed each glass's atoms and volume at 0 K. Springs kept the hot anions from pairing. So fast a quench leaves more disorder than a real glass has, and the composition may really crystallise or unmix.", "cell": "Number 2 of 6. One cell's values scatter about the glass's.", "atoms_in_the_cell": {"Ge": 8, "O": 64, "Si": 19, "Ti": 3, "Zn": 4}, "structure": {"method": "A learned potential's quench, last relaxed in r²SCAN+rVV10 by our DFT code.", "cubic_cell_side_angstrom": 11.529, "positions_angstrom": {"Ge": [[7.71, 0.12, 9.58], [2.43, 9.44, 2.85], [9.19, 7.9, 11.26], [0.29, 6.4, 11.1], [4.29, 8.04, 0.9], [6.95, 3.25, 9.96], [2.18, 6.36, 1.91], [0.37, 11.25, 7.74]], "O": [[10.48, 10.24, 3.97], [3.75, 9.53, 1.71], [5.51, 2.79, 2.58], [10.35, 6.66, 6.03], [2.78, 3.63, 11.13], [6.87, 5.13, 3.36], [8.74, 6.21, 1.86], [0.65, 8.03, 10.55], [0.74, 0.75, 4.81], [3.09, 6.87, 0.45], [7.81, 10.76, 3.82], [10.02, 6.33, 11.02], [8.5, 10.88, 8.25], [1.64, 7.91, 2.55], [8.54, 6.79, 7.98], [3.22, 5.34, 2.82], [10.65, 0.86, 7.25], [0.42, 10.09, 6.45], [0.68, 5.81, 1.16], [4.45, 4.82, 6.99], [2.25, 9.49, 4.58], [3.74, 2.27, 7.28], [4.54, 1.68, 0.4], [10.97, 7.95, 8.18], [0.33, 10.33, 9.2], [3.45, 5.41, 9.31], [8.79, 3.68, 1.85], [7.5, 7.94, 10.89], [10.54, 7.31, 3.49], [0.89, 5.24, 9.99], [5.43, 9.87, 4.07], [5.07, 8.72, 11.06], [8.0, 8.04, 3.51], [1.78, 0.71, 7.72], [6.54, 6.73, 6.21], [3.53, 1.28, 3.46], [5.45, 7.33, 2.01], [11.33, 3.28, 5.6], [4.7, 3.19, 4.98], [8.66, 0.22, 11.04], [1.43, 10.93, 2.7], [1.26, 2.94, 3.4], [5.52, 3.83, 9.17], [9.29, 5.13, 4.17], [2.05, 1.54, 1.0], [5.93, 0.94, 4.53], [6.53, 3.31, 0.17], [3.05, 1.35, 9.89], [1.87, 3.3, 8.69], [7.02, 1.65, 9.22], [9.81, 9.11, 10.19], [6.88, 0.95, 1.37], [8.42, 4.12, 9.94], [0.5, 5.37, 4.33], [9.52, 1.15, 4.38], [9.29, 11.49, 1.95], [6.91, 10.68, 6.22], [9.04, 8.95, 6.59], [7.16, 9.97, 0.94], [6.83, 8.73, 7.96], [2.33, 3.94, 5.68], [5.89, 6.37, 8.68], [9.59, 8.54, 1.32], [6.48, 10.5, 10.02]], "Si": [[8.39, 4.89, 2.8], [6.56, 9.28, 11.05], [4.85, 5.15, 8.53], [3.78, 3.55, 6.25], [2.27, 4.42, 9.8], [11.25, 8.86, 9.49], [9.31, 11.29, 3.56], [1.04, 3.87, 4.71], [4.92, 2.01, 3.9], [5.89, 2.18, 1.12], [8.03, 11.43, 0.97], [10.59, 6.08, 4.54], [6.94, 7.13, 7.69], [6.44, 10.93, 4.69], [3.08, 2.04, 11.37], [9.24, 7.61, 2.58], [2.63, 1.88, 8.41], [9.73, 7.58, 7.19], [7.8, 9.81, 7.23]], "Ti": [[10.82, 1.57, 5.58], [0.65, 10.41, 4.7], [1.87, 1.29, 2.8]], "Zn": [[5.09, 5.46, 2.74], [7.27, 6.62, 4.6], [6.39, 8.9, 2.79], [8.95, 4.43, 0.14]]}}, "density": {"method": "The volume that VASP's r²SCAN+rVV10 gave after the learned potential's quench.", "known_error": "It was 4% from the measured density (root mean square) in 45 oxide glasses and dense films.", "g_per_cm3": 2.76}, "thermal_conductivity": {"method": "Calculated by the harmonic theory of Allen and Feldman, in r²SCAN+rVV10 without spin, by our plane-wave PAW DFT code. That relaxed the cell's atoms again at its volume, to 0.003 eV/Å, and found its force constants by perturbation theory, at 500 eV and Γ. They were interpolated to 4×4×4 wavevectors, with the long-ranged forces of the Born charges. A mode's diffusivity sums its couplings to the others by the heat flux, and we gave that sum's delta function a Gaussian's standard deviation of 1.4 meV, which is four spacings of the lower half of the modes. The modes have Bose–Einstein statistics, and the structure is frozen at every temperature. Anharmonicity, the long free paths of sound waves, any electrons' heat and a film's interfaces are left out.", "known_error": "It usually reads low, and it failed its check on films. For about 55 bulk oxide glasses at room temperature, it gave a median 0.8 of the measured value, and 0.65 to 1.1 for eight in ten. About a quarter of those were measured as diffusivities, which we multiplied by our own heat capacities. For 19 oxide and nitride films the median was 0.8 too, but that range was 0.5 to 1.6, and it predicted the changes between one laboratory's films no better than assuming none. In–Zn and In–Ga–Zn oxides read 0.45 to 0.75, and no oxide of Hf or Zr could be checked. Other temperatures are nearly unchecked, and the cold values can be much lower still, as Si₃N₄'s was at 100 K.", "at_300_k_w_per_m_k": 0.577, "along_x_y_and_z_at_300_k_w_per_m_k": [0.567, 0.52, 0.644], "by_temperature_w_per_m_k": {"100 K": 0.334, "150 K": 0.43, "200 K": 0.494, "250 K": 0.541, "300 K": 0.577, "400 K": 0.628, "500 K": 0.66, "600 K": 0.682}}, "dielectric_response": {"method": "Perturbation theory in r²SCAN+rVV10 by our DFT code, on a shifted 2×2×2 mesh, with the ions' part from the harmonic modes at Γ. One soft mode can dominate that part in a cell.", "known_error": "These weren't themselves checked against measurements. In 356 oxide cells both constants were a median 2% above those of a method in VASP, whose static constant erred by about 25% against measured oxides. That one was 1.6 to 1.8 times too high for five of nine films with much La or Zr, and only 0.4 to 0.6 of the four highest measured constants, those of Nb₂O₅, SrTa₂O₆, LaLuO₃ and a bismuth borate.", "electronic_dielectric_constant": 2.41, "static_dielectric_constant": 5.6, "mean_born_charges_e": {"Ge": 3.12, "O": -1.64, "Si": 3.25, "Ti": 3.57, "Zn": 1.89}}, "run_times": ["r²SCAN+rVV10 relaxation, perturbation theory with a field and Allen–Feldman sums in our DFT code (98 atoms): 527 s on 16 vCPUs (AMD EPYC)."]}